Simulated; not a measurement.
{"formula": "Li6Nb2O7", "space_group": "P-1", "property": "effective masses", "method": {"name": "r²SCAN without spin–orbit coupling or phonons, as the bare bands' conductivity masses, averaged over each edge's carriers at 300 K", "program": "The DFT code and BoltzTraP2 26.3.1"}, "notes": ["A carrier's mass is the harmonic mean over directions.", "The distance to the next band is the least at one k-point, among the states within 0.1 eV of the edge.", "Values are capped at 50 mₑ. A heavier mass is only rough, and the interpolation's noise can make it far too light.", "Coordinates of k are in the reciprocal axes of the conventional cell."], "caution": "Some of these results are doubtful; see the notes after them.", "values": {"electron_mass_mₑ": 1.1, "electron_masses_by_direction_mₑ": {"at 25° from c": 0.72, "at 39° from the normal to the ac plane": 1.3, "at 28° from a": 1.6}, "electron_density_of_states_mass_mₑ": 1.1, "effective_density_of_conduction_states_at_300_K_per_cm3": 2.7e+19, "conduction_bottom_at": "zone-boundary point k = (0.5, 0, 0)", "distance_to_the_next_conduction_band_eV": 0.89, "hole_mass_mₑ": 1.2, "hole_masses_by_direction_mₑ": {"at 34° from the normal to the bc plane": 0.41, "at 28° from b": 7.0, "at 4° from the normal to the ab plane": "over 50"}, "hole_density_of_states_mass_mₑ": 4.5, "effective_density_of_valence_states_at_300_K_per_cm3": 2.4e+20, "valence_top_at": "zone-boundary point k = (0, 0.5, 0)", "distance_to_the_next_valence_band_eV": "over 3"}, "structure": {"cell": {"a": 5.154, "b": 5.253, "c": 5.937, "alpha": 85.35, "beta": 70.21, "gamma": 76.77}, "sites": [["Li", "2i", 0.2507, 0.5789, 0.4518], ["Li", "2i", 0.2565, 0.1155, 0.1548], ["Li", "2i", 0.3135, 0.1348, 0.688], ["Nb", "2i", 0.2732, 0.6286, 0.9397], ["O", "1a", 0, 0, 0], ["O", "2i", 0.0015, 0.4837, 0.2298], ["O", "2i", 0.4698, 0.7561, 0.1458], ["O", "2i", 0.4877, 0.7522, 0.6389]], "relaxed_in": "r²SCAN", "starting_structure": "a calculated one from the Open Quantum Materials Database"}, "ground_state": {"method": "r²SCAN", "program": "dft", "energy_above_hull_meV_per_atom": 66, "magnetic_order": "none"}, "notes_on_the_results": {"notes": ["Holes, whose edge lies at the zone-boundary point k = (0, 0.5, 0): 0.41 mₑ at 34° from the normal to the bc plane, 6.96 at 28° from b and 120 at 4° from the normal to the ab plane, with a harmonic mean of 1.17. Their density-of-states mass, with all bands and valleys, is 4.53 mₑ. At the edge's own wavevector, the next band lies 3.43 eV lower. Among the states within 0.1 eV of the edge, that vertical distance falls to about 3.19 eV.", "The gap of these bands, 0.43 eV, is well under HSE06's with spin–orbit coupling, 1.29, so their edges may be other states than the real ones, or have other shapes.", "The remaining notes are on the crystal's structure and ground state.", "In r²SCAN, a gap as narrow as this crystal's is often half the real one, or less."], "on_the_method": {"known_error": "These bands' gap is far from HSE06's, which our tests don't cover, and a light band's mass can then be off by a factor of two or more."}}, "run_times": {"this_property": ["r²SCAN single point with band energies, 5 runs (15 atoms, 168 k-points): from 8 s (bands at 272 k-points) to 12 s (bands at 298 k-points) on 16 vCPUs (AMD EPYC), summing to 52 s.", "BoltzTraP2, band interpolation and Boltzmann transport (15 atoms, 2 bands, 720 irreducible k-points): 10 s on 4 vCPUs (AMD EPYC).", "Together these used 15 vCPU-minutes."]}}